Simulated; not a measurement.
{"formula": "La5Ir2O12", "space_group": "C2/m", "property": "refractive index and optical absorption", "method": {"name": "r²SCAN by independent particles, moved to HSE06's gap, without excitons, local fields, phonons or spin–orbit coupling", "program": "dft", "known_error": "We have no test on magnets, and in our tests on 54 other crystals with direct gaps over 1.2 eV, it missed the refractive index measured below the gap by 3% on average."}, "notes": ["Spin–orbit coupling, which is left out, may change the gap and this spectrum.", "The onsets share the error of HSE06's gap. In our one test on a magnet of a 4d or 5d metal HSE06's gap was about 2 eV wider than the measured one, and in 44 magnetic insulators of 3d metals it missed by 0.7 eV on average.", "The remaining notes are on the crystal's structure and ground state.", "The ground state's band edges weren't searched for again with spin–orbit coupling, so its gap with that may be too wide. The ground state's two gaps alone don't show whether spin–orbit coupling has inverted the bands.", "The magnetic orders were compared without spin–orbit coupling, which is strong on Ir, and can change which is lowest.", "r²SCAN can choose the wrong magnetic order, or give one to a crystal that really has none."], "caution": "Some of these results are doubtful; see the notes after them.", "structure": {"cell": {"a": 12.89, "b": 6.2, "c": 7.67, "beta": 107.08}, "sites": [["La", "2a", 0, 0, 0], ["La", "4i", 0.3055, 0, 0.6646], ["La", "4i", 0.3069, 0, 0.1424], ["Ir", "4h", 0, 0.2464, 0.5], ["O", "4i", -0.0002, 0, 0.3353], ["O", "4i", 0.4989, 0, 0.6676], ["O", "8j", 0.1537, 0.2476, 0.0776], ["O", "8j", 0.159, 0.2627, 0.5792]], "relaxed_in": "r²SCAN", "starting_structure": "a calculated one from the Alexandria database"}, "values": {"refractive_index_at_long_wavelengths": 2.61, "electronic_permittivity": 6.81, "refractive_index_at_589_nm": 2.05, "refractive_index_at_589_nm_by_polarisation": {"along b": 1.44, "at 6° from c": 2.16, "nearly perpendicular to the bc plane": 2.43}, "birefringence_at_long_wavelengths": 1.006, "birefringence_at_589_nm": 0.988, "abbe_number": null, "onset_of_direct_absorption_at_1_per_μm_eV": 0.85, "onset_above_band_gap_eV": 0.06, "onset_of_direct_absorption_at_10_per_μm_eV": 0.94, "direct_absorption_at_589_nm_per_μm": 0.32, "efficiency_of_an_ideal_solar_cell_0.5_μm_thick_by_direct_absorption_percent": 19.8}, "ground_state": {"method": "r²SCAN", "program": "dft", "energy_above_hull_meV_per_atom": 0, "magnetic_order": "antiferromagnetic"}, "notes_on_the_results": {"notes": ["Every transition is moved up by 0.53 eV, which makes the least direct gap 0.83 eV, as in HSE06. The band gap in HSE06 is 0.80 eV, and without phonons nothing is absorbed between the two.", "The transition across r²SCAN's least direct gap is forbidden or nearly so: its Kane energy 2|p|²/m is under 0.01 eV. No transition at that point up to 3.0 eV higher has a mean Kane energy of 1 eV.", "The polarisations' onsets lie close together: their spread, from where one reaches 1 per μm to where all do, is 0.08 eV.", "Up to 8 eV, the mean ε₂, smoothed, has 6 peaks, of which the lowest in energy and the most prominent are 8.7 at 1.0 eV, 2.2 at 1.8 eV, 2.3 at 3.0 eV and 2.0 at 4.6 eV.", "Light of 589 nm lies above the direct gap, so the index there is the real part of a complex one, which we haven't tested and which can change fast with the wavelength. The mean index rises by 0.8383 from 656 to 486 nm, for an Abbe number of 1.3, which doesn't count, since the crystal absorbs at or near those wavelengths.", "Sunlight (AM1.5G) offers 54.6 mA/cm² above the band gap of 0.80 eV, of which a film 500 nm thick on a mirror, with no reflection at its front, absorbs 42.4. With only the radiative loss of a perfect absorber with that gap, a film's efficiency would be 19.8%. That is as uncertain as the absorption near the edge.", "The shift exceeds the gap that it corrects, so the strength of the absorption near the edge is uncertain. Where that absorption is strong, the index is uncertain too, even at long wavelengths. In a magnet one shift for all transitions is crude, and those within an ion's own shell, which colour many such crystals, are missing. If p, d or f levels of Ir form a band edge, spin–orbit coupling mixes them, which can brighten a weak or forbidden transition, though not one that parity forbids. r²SCAN misplaces the f levels of La, so the transitions from or to them are unreliable.", "HSE06 can hold up moments and open a false gap in a compound of a 4d or 5d metal that is really a metal, as many ruthenates and molybdates are.", "The remaining notes are on the crystal's structure and ground state.", "Without a U, the gap in r²SCAN of a compound with moments on an open d shell can be several times too narrow."]}, "run_times": {"this_property": ["HSE06 single point with band energies (38 atoms, 12 k-points, bands at 1 k-point, spin-polarised): 60 s on 32 vCPUs (AMD EPYC).", "PBEsol+U single point, 5 runs (38 atoms, 6 k-points, spin-polarised): 11 to 91 s each on 4 vCPUs (AMD EPYC), summing to 4.0 min.", "PBEsol+U search for the lowest filling of the orbitals (38 atoms, 6 k-points, spin-polarised, light settings): 6.1 min on 4 vCPUs (AMD EPYC).", "HSE06 single point with band energies (38 atoms, 12 k-points, bands at 1 k-point, spin-polarised): 8.0 min on 32 vCPUs (Intel Xeon).", "r²SCAN single point with independent-particle optics, 2 runs (38 atoms, 80 k-points, spin-polarised): 84 s (1 k-point for the optics, 184 empty bands) and 1.7 h (261 empty bands) on 16 vCPUs (AMD EPYC).", "Together these used 33 vCPU-hours."]}}